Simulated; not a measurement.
{"series": "on several surfaces: Si₂H₆ dissociates at its bond to SiH₃", "what_changes": "the surface", "about": "These values are gathered from the members' own records, and the series may have further members that aren't given here. A pair of members is compared in the methods that have both. The methods disagree on it if two put it in opposite orders, each by more than any stated margin, and it's otherwise too close to tell if one is within that margin. Signs are counted likewise. A percentage is null where the mean size is within the margin. Agreement between methods doesn't show that they're right.", "quantities": [{"quantity": "the saddle's energy from the gas, in eV", "methods_and_checks": ["Plane-wave PAW DFT on slabs in VASP 6.6.1, with no zero-point terms. A learned potential proposed the structures, r²SCAN+rVV10 converged them, and any other method is a single point on those. This sort of step missed our check against measurements. Against 2 measured activation energies of water's and methanol's sticking on Si(001), with zero-point terms added, r²SCAN+rVV10 was off by 0.45 eV on average (123% of their mean size), and too low in each. On the same structures the error was 0.27 eV (74%) in HSE06-D3(BJ), 0.33 eV (92%) in rev-vdW-DF2, 0.15 eV (40%) in RPBE. An apparent activation energy of sticking is only a rough measure of the saddle's energy from the gas. No precursor was checked. These checks, and any counts of repeated searches, are from calculations in our DFT code, another code. On our DFT code's structures for 81 cases, VASP's barriers and energies differed from that code's by a mean 0.016 eV in r²SCAN+rVV10 (1.4% of their mean size), by 0.009 eV or less in HSE06-D3(BJ) and RPBE (under 1%), and by 0.031 eV in rev-vdW-DF2 (3%). In the 38 quickest of 64 cases that were repeated whole, r²SCAN+rVV10's values differed by a median 0.013 eV (1%). But three of those searches ended with another path or site, and had values up to fourfold, or 1.5 eV, apart. RPBE has no dispersion term, so can put a state that dispersion binds, as it does a large adsorbed molecule, far too high. The methods' agreement is therefore also counted without it."], "members": [{"member": "bare monoclinic HfO₂(-111)", "note": "Its own record lists a doubt.", "r²SCAN+rVV10": -0.5, "HSE06-D3(BJ)": -0.67, "rev-vdW-DF2": -0.37, "RPBE": 0.74}, {"member": "bare α-Al₂O₃(0001)", "note": "Its own record lists a doubt.", "r²SCAN+rVV10": 0.01, "HSE06-D3(BJ)": -0.14, "rev-vdW-DF2": 0.03, "RPBE": 0.92}], "agreement": {"margin": 0.03, "all methods but RPBE": {"on_each_member's_sign": {"agree": 1, "disagree": 0, "too_close_to_tell": 1}, "on_each_pair's_order": {"agree": 1, "disagree": 0}}, "all methods": {"on_each_member's_sign": {"agree": 0, "disagree": 2}, "on_each_pair's_order": {"agree": 1, "disagree": 0}}, "HSE06-D3(BJ) against r²SCAN+rVV10": {"on_each_member's_sign": {"agree": 1, "disagree": 0, "too_close_to_tell": 1}, "on_each_pair's_order": {"agree": 1, "disagree": 0}, "mean_difference": -0.16, "mean_absolute_difference_as_percent_of_the_mean_size": 62.7, "mean_absolute_difference_in_changes_between_members_as_percent_of_their_mean_size": 3.9}, "rev-vdW-DF2 against r²SCAN+rVV10": {"on_each_member's_sign": {"agree": 1, "disagree": 0, "too_close_to_tell": 1}, "on_each_pair's_order": {"agree": 1, "disagree": 0}, "mean_difference": 0.075, "mean_absolute_difference_as_percent_of_the_mean_size": 29.4, "mean_absolute_difference_in_changes_between_members_as_percent_of_their_mean_size": 21.6}, "RPBE against r²SCAN+rVV10": {"on_each_member's_sign": {"agree": 0, "disagree": 1, "too_close_to_tell": 1}, "on_each_pair's_order": {"agree": 1, "disagree": 0}, "mean_difference": 1.07, "mean_absolute_difference_as_percent_of_the_mean_size": 421.6, "mean_absolute_difference_in_changes_between_members_as_percent_of_their_mean_size": 64.7}}}, {"quantity": "the adsorption energy, in eV", "methods_and_checks": ["Plane-wave PAW DFT on slabs in VASP 6.6.1, with no zero-point terms. A learned potential proposed the structures, r²SCAN+rVV10 converged them, and any other method is a single point on those. This sort of step missed our check against measurements. Against 2 measured activation energies of water's and methanol's sticking on Si(001), with zero-point terms added, r²SCAN+rVV10 was off by 0.45 eV on average (123% of their mean size), and too low in each. On the same structures the error was 0.27 eV (74%) in HSE06-D3(BJ), 0.33 eV (92%) in rev-vdW-DF2, 0.15 eV (40%) in RPBE. An apparent activation energy of sticking is only a rough measure of the saddle's energy from the gas. No precursor was checked. These checks, and any counts of repeated searches, are from calculations in our DFT code, another code. On our DFT code's structures for 81 cases, VASP's barriers and energies differed from that code's by a mean 0.016 eV in r²SCAN+rVV10 (1.4% of their mean size), by 0.009 eV or less in HSE06-D3(BJ) and RPBE (under 1%), and by 0.031 eV in rev-vdW-DF2 (3%). In the 38 quickest of 64 cases that were repeated whole, r²SCAN+rVV10's values differed by a median 0.013 eV (1%). But three of those searches ended with another path or site, and had values up to fourfold, or 1.5 eV, apart. RPBE has no dispersion term, so can put a state that dispersion binds, as it does a large adsorbed molecule, far too high. The methods' agreement is therefore also counted without it."], "members": [{"member": "bare monoclinic HfO₂(-111)", "note": "Its own record lists a doubt.", "r²SCAN+rVV10": -1.09, "HSE06-D3(BJ)": -1.27, "rev-vdW-DF2": -0.84, "RPBE": 0.41}, {"member": "bare α-Al₂O₃(0001)", "note": "Its own record lists a doubt.", "r²SCAN+rVV10": -0.83, "HSE06-D3(BJ)": -0.98, "rev-vdW-DF2": -0.77, "RPBE": 0.04}], "agreement": {"margin": 0.03, "all methods but RPBE": {"on_each_member's_sign": {"agree": 2, "disagree": 0}, "on_each_pair's_order": {"agree": 1, "disagree": 0}}, "all methods": {"on_each_member's_sign": {"agree": 0, "disagree": 2}, "on_each_pair's_order": {"agree": 0, "disagree": 1}}, "HSE06-D3(BJ) against r²SCAN+rVV10": {"on_each_member's_sign": {"agree": 2, "disagree": 0}, "on_each_pair's_order": {"agree": 1, "disagree": 0}, "mean_difference": -0.165, "mean_absolute_difference_as_percent_of_the_mean_size": 17.2, "mean_absolute_difference_in_changes_between_members_as_percent_of_their_mean_size": 11.5}, "rev-vdW-DF2 against r²SCAN+rVV10": {"on_each_member's_sign": {"agree": 2, "disagree": 0}, "on_each_pair's_order": {"agree": 1, "disagree": 0}, "mean_difference": 0.155, "mean_absolute_difference_as_percent_of_the_mean_size": 16.1, "mean_absolute_difference_in_changes_between_members_as_percent_of_their_mean_size": 73.1}, "RPBE against r²SCAN+rVV10": {"on_each_member's_sign": {"agree": 0, "disagree": 2}, "on_each_pair's_order": {"agree": 0, "disagree": 1}, "mean_difference": 1.19, "mean_absolute_difference_as_percent_of_the_mean_size": 123.4, "mean_absolute_difference_in_changes_between_members_as_percent_of_their_mean_size": 242.3}}}, {"quantity": "the reaction energy, in eV", "methods_and_checks": ["Plane-wave PAW DFT on slabs in VASP 6.6.1, with no zero-point terms. A learned potential proposed the structures, r²SCAN+rVV10 converged them, and any other method is a single point on those. This sort of step missed our check against measurements. Against 2 measured activation energies of water's and methanol's sticking on Si(001), with zero-point terms added, r²SCAN+rVV10 was off by 0.45 eV on average (123% of their mean size), and too low in each. On the same structures the error was 0.27 eV (74%) in HSE06-D3(BJ), 0.33 eV (92%) in rev-vdW-DF2, 0.15 eV (40%) in RPBE. An apparent activation energy of sticking is only a rough measure of the saddle's energy from the gas. No precursor was checked. These checks, and any counts of repeated searches, are from calculations in our DFT code, another code. On our DFT code's structures for 81 cases, VASP's barriers and energies differed from that code's by a mean 0.016 eV in r²SCAN+rVV10 (1.4% of their mean size), by 0.009 eV or less in HSE06-D3(BJ) and RPBE (under 1%), and by 0.031 eV in rev-vdW-DF2 (3%). In the 38 quickest of 64 cases that were repeated whole, r²SCAN+rVV10's values differed by a median 0.013 eV (1%). But three of those searches ended with another path or site, and had values up to fourfold, or 1.5 eV, apart. RPBE has no dispersion term, so can put a state that dispersion binds, as it does a large adsorbed molecule, far too high. The methods' agreement is therefore also counted without it."], "members": [{"member": "bare monoclinic HfO₂(-111)", "note": "Its own record lists a doubt.", "r²SCAN+rVV10": -1.48, "HSE06-D3(BJ)": -1.69, "rev-vdW-DF2": -1.25, "RPBE": -0.02}, {"member": "bare α-Al₂O₃(0001)", "note": "Its own record lists a doubt.", "r²SCAN+rVV10": -1.15, "HSE06-D3(BJ)": -1.37, "rev-vdW-DF2": -1.07, "RPBE": -0.23}], "agreement": {"margin": 0.03, "all methods but RPBE": {"on_each_member's_sign": {"agree": 2, "disagree": 0}, "on_each_pair's_order": {"agree": 1, "disagree": 0}}, "all methods": {"on_each_member's_sign": {"agree": 1, "disagree": 0, "too_close_to_tell": 1}, "on_each_pair's_order": {"agree": 0, "disagree": 1}}, "HSE06-D3(BJ) against r²SCAN+rVV10": {"on_each_member's_sign": {"agree": 2, "disagree": 0}, "on_each_pair's_order": {"agree": 1, "disagree": 0}, "mean_difference": -0.215, "mean_absolute_difference_as_percent_of_the_mean_size": 16.3, "mean_absolute_difference_in_changes_between_members_as_percent_of_their_mean_size": 3.0}, "rev-vdW-DF2 against r²SCAN+rVV10": {"on_each_member's_sign": {"agree": 2, "disagree": 0}, "on_each_pair's_order": {"agree": 1, "disagree": 0}, "mean_difference": 0.155, "mean_absolute_difference_as_percent_of_the_mean_size": 11.8, "mean_absolute_difference_in_changes_between_members_as_percent_of_their_mean_size": 45.5}, "RPBE against r²SCAN+rVV10": {"on_each_member's_sign": {"agree": 1, "disagree": 0, "too_close_to_tell": 1}, "on_each_pair's_order": {"agree": 0, "disagree": 1}, "mean_difference": 1.19, "mean_absolute_difference_as_percent_of_the_mean_size": 90.5, "mean_absolute_difference_in_changes_between_members_as_percent_of_their_mean_size": 163.6}}}]}